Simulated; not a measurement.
{"formula": "BaGa2Se4", "space_group": "Cccm", "property": "point defect", "of": {"defect": "Se vacancy", "site": ["Se", "8l", 0.2405, 0.9131, 0]}, "method": {"name": "r²SCAN+rVV10 supercell at one k-point, searched from several starting structures in PBEsol, corrected for its size, and set against HSE06's band edges", "program": "VASP 6.6.1, with our DFT code for the band edges and the permittivity, and pydefect 0.10.1 for the correction", "known_error": "Seven anion vacancies' levels were 0.6 eV from measured ones on average; formation energies were 0.5 eV off for Schottky and Frenkel pairs, nearly all in halides, and a like calculation of neutral oxygen vacancies was 0.8 eV off."}, "notes": ["Charges from +2 to −2 were calculated, in a supercell of 56 atoms whose images lie 12.5 Å apart. There, at one mean-value k-point, away from Γ, VASP relaxed 15 defect structures with PBEsol, and then, with r²SCAN+rVV10, the best at each charge that the defect held. A relaxation stops, often at its first step in the second functional, once it is predicted to gain under 4 meV more in the first or 8 meV in the second, and that gain is counted. One that runs out of steps may have up to 50 meV left. The size correction (after Kumagai and Oba) uses a static permittivity of 8.0 to 10.9 by axis. Of two sites it is on the one that is lowest at a charge of +2, by 0.15 eV in PBEsol. Its other charges were started only there, and on another site its levels may differ.", "The remaining notes are on the crystal's structure and ground state.", "The gap in r²SCAN+rVV10 is typically 20 to 30% too narrow, by our tests."], "caution": "Some of these results are doubtful; see the notes after them.", "structure": {"cell": {"a": 6.269, "b": 11.285, "c": 11.334}, "sites": [["Ba", "4a", 0, 0, 0.25], ["Ga", "8l", 0.0007, 0.2573, 0], ["Se", "8k", 0.25, 0.25, 0.163], ["Se", "8l", 0.2405, 0.9131, 0]], "relaxed_in": "r²SCAN+rVV10", "starting_structure": "a calculated one from the Materials Project"}, "values": {"host_band_gap_eV": 2.81, "stable_charges": [2, 1, 0, -1, -2], "transition_levels": [{"charges": "+2/+1", "above_valence_band_eV": 0.89, "below_conduction_band_eV": 1.92}, {"charges": "+1/0", "above_valence_band_eV": 1.1, "below_conduction_band_eV": 1.71}, {"charges": "0/-1", "above_valence_band_eV": 2.62, "below_conduction_band_eV": 0.19}, {"charges": "-1/-2", "above_valence_band_eV": 2.74, "below_conduction_band_eV": 0.07}], "formation_energy_with_fermi_level_at_valence_band_top_eV": {"+2": -0.51, "+1": 0.38, "0": 1.48, "-1": 4.1, "-2": 6.85}, "formation_energy_with_fermi_level_in_mid_gap_eV": 1.48, "growth_for_these_energies": {"favours_the_defect": "most", "chemical_potentials_from_elements_at_0_K_eV": {"Se": -1.35}, "in_equilibrium_with": ["elemental Ga", "solid Ba₂Ga₂Se₅ (structure by analogy)"]}, "opposite_growth": {"chemical_potentials_from_elements_at_0_K_eV": {"Se": 0.0}, "in_equilibrium_with": ["elemental Se"], "adds_to_formation_energy_eV": 1.35}, "unpaired_electrons": {"+2": 0, "+1": 1, "0": 0, "-1": 1, "-2": 0}, "capture_of_a_carrier": {"charge_before": 1, "captures": "electron", "zero_phonon_line_eV": 1.71, "relaxation_energy_eV": 1.01, "mean_phonon_energy_meV": 17, "huang_rhys_factor": 59.3, "classical_barrier_to_nonradiative_capture_eV": 0.12, "emission_peak_if_radiative_eV": 0.7, "emission_width_at_300_K_eV": 0.55}}, "ground_state": {"method": "r²SCAN+rVV10", "program": "our DFT code", "energy_above_hull_meV_per_atom": 0, "magnetic_order": "none"}, "notes_on_the_results": {"notes": ["Aligned by the mean electrostatic potential, HSE06's valence-band top lies 0.29 eV below r²SCAN+rVV10's, and its conduction-band bottom 0.33 eV above r²SCAN+rVV10's, whose gap is 2.19 eV with the supercell's settings. Unless it is said below, a deep level stays put while those edges move, so its depth changes by that edge's shift.", "At a charge of +2, one Ga atom nearby moves 1.3 Å away from the site, and then has 4 Se at 2.37 to 2.65 Å. At a charge of +1, with one unpaired electron and 48% of the atoms' spin on one Ga, one Ga atom nearby moves 1.2 Å away from the site, and then has 4 Se at 2.33 to 2.72 Å. At a charge of 0, its 2 nearest Ga (at first 2.40 to 2.45 Å away) move about 0.2 Å inwards. At a charge of −1, with one unpaired electron and 49% of the atoms' spin on two Ga, its 2 nearest Ga (at first 2.40 to 2.45 Å away) move about 0.35 Å inwards. At a charge of −2, its 2 nearest Ga (at first 2.40 to 2.45 Å away) move about 0.5 Å inwards.", "At a charge of +1 the defect can capture an electron from the conduction-band bottom, which frees 1.71 eV. The atoms then move, by 12.8 amu^½ Å in mass-weighted distance, and give 1.01 eV to phonons, so the emission peaks at 0.70 eV. Of that relaxation, 0.12 eV is the correction for the cell's size, mostly for the ions' polarisation beyond it. The motion and its forces are only those within the cell. By the forces that set off that motion, the phonons' mean energy is 17 meV, and so the Huang–Rhys factor is 59. That makes the band 0.31 eV wide at half its height in the cold, and 0.55 eV at 300 K. The two states' parabolas cross 0.12 eV up, which is the classical barrier to capture without light. Any error in HSE06's gap passes into these energies. Stiff modes rule the phonons' mean energy, so the Huang–Rhys factor is a lower bound. In our tests in GaN, this method's emission peaks were 0.15 to 0.9 eV too low.", "That near the conduction-band bottom, and at so high a charge, (−1/−2) may not lie in the gap at all, given the error of the correction for the cell's size.", "With the Fermi level less than 0.25 eV above the valence-band top its energy is below zero, so it would form until it had pushed the Fermi level back.", "The level (0/−1) lies inside r²SCAN's own conduction band, and would leave the gap if it moved with that edge to HSE06's. The level (−1/−2) lies inside r²SCAN's own conduction band, and would leave the gap if it moved with that edge to HSE06's. The charges +1 and −1 are stable by 0.10 eV at most, which is within this method's error, so they may not all be stable. Only the nearest neighbours are listed, so longer bonds may be left out. HSE06 often makes so wide a gap too narrow, by a few tenths of an eV or, in the widest, by over 2 eV, so levels may lie further from one edge or both than is given, and one just inside the true gap may be missed. The edges' error also passes into the formation energies of charged states, and of those with a shallow or localised carrier."]}, "run_times": {"this_property": ["Our DFT code, r²SCAN single point, 2 runs (14 atoms): 8 s (24 k-points) and 24 s (108 k-points) on 4 vCPUs.", "Our DFT code, r²SCAN single point with band energies, 3 runs (14 atoms, 24 k-points): from 9 s (bands at 6 k-points) to 20 s (bands at 50 k-points) on 4 vCPUs, summing to 45 s.", "Our DFT code, HSE06 single point with band energies (14 atoms, 24 k-points, bands at 2 k-points): 2.6 min on 16 vCPUs (Intel Xeon).", "Our DFT code, r²SCAN single point with band energies (14 atoms, 75 k-points, bands at 4 k-points): 24 s on 4 vCPUs (Intel Xeon).", "Our DFT code, r²SCAN DFPT Γ-point phonons, permittivity and Born charges with their ground state (14 atoms, 48 k-points, further k-points of its own for the field's response): 2.1 min on 16 vCPUs (Intel Xeon).", "pydefect, finite-size charge corrections, 16 runs: 2 to 3 s each on 4 vCPUs, summing to 33 s.", "Its runs, timed or not, include those on the perfect crystal, and any on an element, but not those behind its hull of competing phases."]}}